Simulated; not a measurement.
{"formula": "MgHf3Co4", "space_group": "R-3m", "property": "magnetic ground state among collinear orders", "method": {"name": "r²SCAN", "program": "dft", "known_error": "On metals of V to Ni other than oxides and halides in our tests, it told rightly whether a magnet has a net moment or is an antiferromagnet in 82 of 96, made strong magnets' net moments 14% too large on average, and gave moments to 13 of 22 that have no magnetic order. Its competing phases and elements may have used any of our builds. Put on one zero, their energies agreed within 0.13 meV per atom in nine of ten, but about one magnetic run in fifty ended in another state."}, "notes": ["The moments are spins alone, and a site's is that within a sphere whose radius is about 0.4 of its atom's shortest bond.", "A label such as Hf1 counts that element's sites, in the structure's order.", "The values with spin–orbit coupling rest on a further run, with no atom moved and the spins started along c. All the others leave it out.", "The polarisation is averaged over about 0.1 eV.", "Moments that are too large can reverse the polarisation's sign, as they do in iron.", "r²SCAN puts the magnetic metals Cr, Fe and Co too low in energy beside many of their compounds, so one that has been made can seem unstable, most of all where that element is among its competing phases.", "In our tests r²SCAN made most magnetic metals' net moments too large, a few by over half. A weak moment can be several times too large, and even a large one may not be real."], "caution": "Some of these results are doubtful; see the notes after them.", "structure": {"cell": {"a": 4.409, "c": 21.627}, "sites": [["Mg", "3a", 0, 0, 0], ["Hf", "3b", 0, 0, 0.5], ["Hf", "6c", 0, 0, 0.2546], ["Co", "6c", 0, 0, 0.1275], ["Co", "6c", 0, 0, 0.3779]], "relaxed_in": "r²SCAN", "starting_structure": "a guess, made by putting other elements into a known structure and scaling its cell"}, "values": {"magnetic_order": "ferromagnetic", "kind_of_order_is_decided_in_this_method": true, "net_moment_μB_per_formula_unit": 2.18, "magnetisation_T": 0.21, "site_moments_μB": {"Mg": -0.07, "Hf1": -0.23, "Hf2": -0.24, "Co1": 1.16, "Co2": 1.01}, "spin_polarisation_at_fermi_level_percent": 64, "with_spin_orbit": {"sizes_of_spin_moments_μB": {"Hf": 0.23, "Co": {"from": 1.01, "to": 1.16}}, "net_spin_moment_μB_per_formula_unit": 2.19}, "without_it_on_the_same_k_points": {"sizes_of_spin_moments_μB": {"Hf": 0.23, "Co": {"from": 1.01, "to": 1.16}}, "net_spin_moment_μB_per_formula_unit": 2.22}, "list_of_orders": [{"order": "parallel spins", "energy_meV_per_magnetic_atom": 0}, {"order": "spins opposed in 1/3 of the Co1–Co1 pairs at 3.06 Å, 1/3 of the Co1–Co2 pairs at 3.11 Å and 1/3 of the Co2–Co2 pairs at 3.19 Å", "energy_meV_per_magnetic_atom": 39}, {"order": "spins opposed in all of the Co1–Co1 pairs at 3.06 Å, none of the Co1–Co2 pairs at 3.11 Å and none of the Co2–Co2 pairs at 3.19 Å", "energy_meV_per_magnetic_atom": 53}]}, "ground_state": {"method": "r²SCAN", "program": "dft", "energy_above_hull_meV_per_atom": 16}, "notes_on_the_results": {"notes": ["By their coarse meshes of k-points, the list's energies can be several meV off.", "This is the lowest state found from 17 collinear starts. The list's distances and energies, per Co, are from rougher runs with fewer k-points, on the structure relaxed from parallel spins. With the two compared states relaxed and with the full k-points, the best other state lies 33 meV per Co higher. The list leaves out further states, from +67 up."]}}